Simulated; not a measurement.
{"formula": "NbO2Cl", "space_group": "Pnma", "property": "relaxed structure and formation energy", "method": {"name": "r²SCAN+rVV10", "program": "dft", "known_error": "On layered crystals in our tests, it missed measured formation enthalpies by 0.08 eV per atom and volumes by 1.9% on average. Its competing phases and elements may have used any of our builds. Put on one zero, their energies agreed within 0.13 meV per atom in nine of ten, but about one magnetic run in fifty ended in another state."}, "notes": ["A learned potential took the relaxation's first steps, and DFT finished it. No distortion of lower symmetry was looked for, except any that an order of spins or orbitals brings, so the crystal may be unstable against one.", "The hull is built from a list of measured and predicted phases of these elements, in the same method. Most of those were relaxed by a learned potential and then loosely by DFT, which in a few left the potential's cell as it was.", "In our tests the cohesive energies of 22 transition metals missed by 0.4 eV per atom on average, and a compound carries its elements' errors in proportion.", "A label such as O1 counts that element's sites, in the structure's order.", "The formation energy is relative to bcc Nb, O₂ molecules and Cl₂ molecules.", "Our list of phases has no other structure of this formula, so none was compared.", "The gap in r²SCAN+rVV10 is typically 20 to 30% too narrow, by our tests."], "structure": {"cell": {"a": 18.184, "b": 3.625, "c": 3.858}, "sites": [["Nb", "4c", 0.0794, 0.25, 0.0224], ["O", "4c", 0.0906, 0.25, 0.4861], ["O", "4c", 0.4652, 0.25, 0.4579], ["Cl", "4c", 0.3169, 0.25, 0.4867]], "relaxed_in": "r²SCAN+rVV10", "before_relaxation": {"source": "a calculated one from the Alexandria database", "space_group": "Pnma", "cell": {"a": 19.486, "b": 3.681, "c": 3.951}, "sites": [["Nb", "4c", 0.0753, 0.25, 0.0292], ["O", "4c", 0.0854, 0.25, 0.486], ["O", "4c", 0.4672, 0.25, 0.4629], ["Cl", "4c", 0.3275, 0.25, 0.4856]]}}, "values": {"formation_energy_eV_per_atom": -2.524, "energy_above_hull_meV_per_atom": 11, "cohesive_energy_eV_per_atom": 5.97, "band_gap_eV": 2.62, "gap_is_direct": false, "least_direct_gap_eV": 2.63, "density_g_per_cm3": 4.19, "volume_Å3_per_atom": 15.89, "magnetic_order": "none", "dimensions_of_bonding": 2, "is_polar": false, "nearest_neighbours_Å": {"Nb–O": 1.8, "Nb–Cl": 2.62}, "neighbours": {"Nb": "5 O (1 at 1.80, 2 at 2.00 and 2 at 2.08 Å) and 2 Cl at 2.62 Å [distorted NbO₅Cl₂ pentagonal bipyramid]", "O1": "2 Nb at 1.80 and 2.08 Å (168° apart)", "O2": "3 Nb (2 at 2.00 and 1 at 2.08 Å)", "Cl": "2 Nb at 2.62 Å (88° apart)"}, "shortest_distances_of_other_pairs_Å": {"Nb–Nb": 3.42}, "lowest_mixture_of_other_formulas": [{"formula": "Nb2O5", "space_group": "C2/c", "share_of_atoms": 0.583, "formation_energy_eV_per_atom": -2.932, "structure_is_from": "the Materials Project"}, {"formula": "NbOCl3", "space_group": "P-42_1m", "share_of_atoms": 0.417, "formation_energy_eV_per_atom": -1.979, "structure_is_from": "the Materials Project"}], "energy_above_that_mixture_meV_per_atom": 11}, "notes_on_the_results": {"notes": ["Through its 5 O and 2 Cl, Nb shares edges with 4 Nb, and corners with 2 Nb.", "The strongest bonds, judged by their lengths, form layers, and the shortest contact between those is Cl–Cl at 3.60 Å.", "No moments survive from a start with parallel spins.", "The band gap is indirect, from a point near k = (0, 0, 0.11) to Γ. At their nearest, the two edges' k-points lie 0.18 Å⁻¹ apart. The least direct gap lies at a point near k = (0.17, 0, 0). Here k is in the reciprocal axes of the conventional cell."]}, "run_times": {"relaxation_and_ground_state": ["r²SCAN+rVV10 single point (16 atoms, 36 k-points, spin-polarised): 25 s on 4 vCPUs (Intel Xeon).", "r²SCAN+rVV10 relaxation, 2 runs (16 atoms): 6 s (180 k-points, 2 steps) and 14 s (36 k-points, 9 steps) on 16 vCPUs.", "r²SCAN+rVV10 single point with band energies (16 atoms, 40 k-points, bands at 66 k-points): 6 s on 16 vCPUs (AMD EPYC).", "r²SCAN+rVV10 single point with band energies (16 atoms, 40 k-points, bands at 25 k-points): 17 s on 4 vCPUs (Intel Xeon).", "Together these used 9.7 vCPU-minutes."]}}